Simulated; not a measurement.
{"formula": "KYTeSe", "space_group": "R3m", "property": "electric field gradients and quadrupole couplings", "method": {"name": "r²SCAN+rVV10", "program": "dft", "known_error": "In our tests on 74 crystals, 83 quadrupole couplings of various elements lay typically 10% from the measured ones, and within 25% four times in five, though small ones can be far off."}, "notes": ["The gradients are for atoms at rest. Vzz is the tensor's principal value of largest size. A coupling is the size of eQVzz/h, for the isotope's tabulated quadrupole moment Q (Stone, IAEA, INDC(NDS)-0833, 2021).", "Spin–orbit coupling is left out, which can move the gradients at and beside Te. In our tests it moved some heavy elements' by next to nothing, and Bi's in Bi₂Se₃ by over half.", "The remaining notes are on the crystal's structure and ground state.", "The gap in r²SCAN+rVV10 is typically 20 to 30% too narrow, by our tests.", "With spin–orbit coupling a gap in r²SCAN+rVV10 is usually too narrow, so it needn't be nearer the real one than the gap without."], "structure": {"cell": {"a": 4.314, "c": 23.535}, "sites": [["K", "3a", 0, 0, 0], ["Y", "3a", 0, 0, 0.4894], ["Te", "3a", 0, 0, 0.2324], ["Se", "3a", 0, 0, 0.7592]], "relaxed_in": "r²SCAN+rVV10", "starting_structure": "a calculated one from the Open Quantum Materials Database"}, "values": {"sites": {"K": {"Vzz_1e21_V_per_m2": -1.1, "asymmetry": 0.0, "Vzz_axis": "along c", "isotope": "39K", "quadrupole_coupling_size_MHz": 1.61, "highest_NQR_line_MHz": 0.805}, "Y": {"Vzz_1e21_V_per_m2": 0.81, "asymmetry": 0.0}, "Te": {"Vzz_1e21_V_per_m2": 1.98, "asymmetry": 0.0}, "Se": {"Vzz_1e21_V_per_m2": -1.49, "asymmetry": 0.0}}}, "ground_state": {"method": "r²SCAN+rVV10", "program": "dft", "energy_above_hull_meV_per_atom": 15, "magnetic_order": "none"}, "run_times": {"this_property": ["r²SCAN+rVV10 single point with electric field gradients (4 atoms, 392 k-points): 14 s on 4 vCPUs (Intel Xeon)."]}}